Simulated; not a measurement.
{"formula": "LaCuGe2", "space_group": "Cmcm", "property": "Seebeck coefficient against doping and temperature", "of": {"carriers": "electrons"}, "method": {"name": "Boltzmann equation at a constant relaxation time, on HSE06's bands with spin–orbit coupling, as our own script fitted them to its levels and r²SCAN's", "program": "The DFT code and BoltzTraP2 26.3.1", "known_error": "In our tests on five undoped semimetals at 300 K, it had the wrong sign in two, and missed the measured coefficients by 8 to 79 μV/K, while it gave another, Fe₂VAl, a false gap of about 1 eV. In later tests with the DFT code on ScAs and WSi₂, whose bands overlap by over 1 eV, it had the right signs, and missed their small coefficients by up to 7 μV/K. Our only test on a doped crystal whose bands overlap by over 0.1 eV in r²SCAN was Cu₃SbSe₄, which is really a semiconductor, and there it missed measured coefficients by up to 370 μV/K."}, "notes": ["Each mass is that of one parabolic band with as many electrons and the same conductivity or Seebeck coefficient. Those are of the electrons alone, and count the undoped crystal's own among them.", "The values without an axis are for grains of all orientations side by side.", "While one sign of carrier conducts, the coefficient depends on how the relaxation time changes with energy, and not on its length. The second set of values has scattering in proportion to the density of states, which in doped crystals missed measurements by more, nearly always falling short, and sometimes had the wrong sign. Among undoped semimetals it had the measured sign in CoSi, NbP, NbAs, TaAs and ScAs, but on r²SCAN's bands not in Fe₂VAl.", "Doping only moves the Fermi level in the static crystal's bands, which is crude at 10²¹ per cm³. Phonon drag and polarons are left out, and whether the crystal can be so doped or so heated isn't calculated."], "caution": "Some of these results are doubtful; see the notes after them.", "values": {"seebeck_coefficient_microvolt_per_K": null}, "structure": {"cell": {"a": 4.4, "b": 17.213, "c": 4.249}, "sites": [["La", "4c", 0, 0.1062, 0.25], ["Cu", "4c", 0, 0.3212, 0.25], ["Ge", "4c", 0, 0.4603, 0.25], ["Ge", "4c", 0, 0.7515, 0.25]], "relaxed_in": "r²SCAN", "starting_structure": "a calculated one from the Materials Project"}, "ground_state": {"method": "r²SCAN", "program": "dft", "energy_above_hull_meV_per_atom": 0, "magnetic_order": "none"}, "notes_on_the_results": {"notes": ["The fit to HSE06's levels misses by more than our check allows. The interpolation misses further points by about 18 meV and puts a band edge 48 meV beyond every calculated level, which is more than our check allows. So the figures are only a guide, and aren't counted as this crystal's values.", "The bands are r²SCAN's, corrected by a fit to HSE06's own levels at 73 k-points. Near the edges the fit misses a point that is left out of it by about 42 meV, on average.", "The bands have an overlap of 0.85 eV, against an overlap of 0.68 eV in r²SCAN with spin–orbit coupling. A narrow gap or an overlap can change much with the method, and these results with it. HSE06 was made self-consistent on a thin k-mesh, which can widen a narrow gap by about 0.05 eV. HSE06 places f bands only roughly, so these results would be unreliable if the narrow f bands of La lay near a band edge, which this calculation doesn't tell.", "Within 0.3 eV of their bottom, the conduction bands have minima at a point near k = (0.36, 0, 0) (2 valleys), at a point near k = (0.17, 0, 0.17) (4 valleys, 0.04 eV higher), at a point near k = (0, 0.33, 0.35) (4 valleys, 0.12 eV higher), at a point near k = (0, 0.36, 0.45) (4 valleys, 0.12 eV higher) and further off at other points. Here k is in the reciprocal axes of the conventional cell. Valleys with a barrier of under 15 meV between them count as one.", "BoltzTraP2 interpolated the bands from 796 k-points that symmetry leaves distinct, and misses further points in and around the overlap by about 18 meV.", "If the real crystal has a gap, even HSE06 may leave it too narrow or closed, since the structure was relaxed without one, which can move the bonds that set it.", "The undoped crystal's own electrons and holes change the coefficient by 10 μV/K or more up to 10²¹ per cm³ at 300 K, up to 10²¹ at 600 K and up to 10²¹ at 900 K, and the second set's often at heavier doping and lower temperature too. Those values hang on the overlap, and on giving electrons and holes the same relaxation time.", "The undoped values hang on the overlap, and the coefficient above all on the assumption that electrons and holes have the same relaxation time. At 300 and 600 K the two sets disagree even in its sign, so the bands alone don't settle it.", "The highest power factor is sought among the dopings of 10¹⁷ to 10²¹ per cm³ that give the coefficient the carriers' own sign, and leave the Fermi level within 0.5 eV of the overlap. At 300, 600 and 900 K it is still rising at one of those limits. At 300, 600 and 900 K its coefficient is under 100 μV/K in size, so the carriers' own conduction of heat would leave a poor thermoelectric."]}, "run_times": {"this_property": ["r²SCAN+SOC single point with band energies, 13 runs (8 atoms, 320 k-points): from 22 s (bands at 9 k-points) to 35 s (bands at 87 k-points) on 16 vCPUs (AMD EPYC), summing to 6.2 min.", "Gaussian-process model of a hybrid's correction to the bands, 5 runs: 1 to 2 s each on 4 vCPUs, summing to 9 s.", "HSE06+SOC single point with band energies, 4 runs (8 atoms, 20 k-points, light settings): from 8.0 min (bands at 15 k-points) to 10 min (bands at 19 k-points) on 16 vCPUs (AMD EPYC), summing to 36 min.", "BoltzTraP2, band interpolation and Boltzmann transport (8 atoms, 10 bands, 796 irreducible k-points): 34 s on 4 vCPUs (Intel Xeon).", "BoltzTraP2, band interpolation and search for valleys (8 atoms, 10 bands, 796 irreducible k-points): 29 s on 4 vCPUs (Intel Xeon).", "Together these used 11 vCPU-hours."]}}